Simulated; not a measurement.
{"material": "amorphous Sc₁O₁.₀₉N₀.₂₇ on GaAs", "family": "amorphous insulators on silicon, germanium and other cubic channels", "design": {"channel": "GaAs", "host": "Sc", "guest": null, "share": 0.1, "nitrogen": 0.2}, "what": "one periodic stack of amorphous Sc₁O₁.₀₉N₀.₂₇ and GaAs(001), with two interfaces", "formula": "Ga48Sc58As40N18O72", "method": "A stack is periodic, with two abrupt interfaces on GaAs(001), and has no native oxide, interlayer, hydrogen or fixed charge. Both of the channel's faces end in Ga. The insulator has just enough extra anions to take the electrons of the faces' cut bonds. The insulator was melted and quenched between the faces by the learned potential PET-MAD, with every mass set to 25 u, under restraints that keep the channel whole, its back bonds free of anions, the anions apart and the film unpolarised. Then r²SCAN relaxed it for up to about eight steps at one k-point, with the channel's inner planes held, and lined up the two sides by the potentials at their atoms. The insulator's edges are medians over 6 cells of the glass alone, which PET-MAD quenched and r²SCAN relaxed. They are from PBE0 with 1/ε∞ of exact exchange, in one snapshot of PET-MAD's zero-point and 300 K vibrations. The channel's edges are HSE06's at r²SCAN's lattice, with the valence edge raised as spin–orbit coupling raises r²SCAN's. The code is our DFT code, but for the channel's lattice and spin–orbit shift and the glass's ε∞, which are VASP's.", "check_against_measurements": {"summary": "This method failed its check, against internal photoemission from one group on 12 channels and photoemission from seven groups on silicon. Between channels, a change in the insulator's conduction edge over the channel's valence edge was 0.68 eV off (root mean square), where 0.5 was allowed and predicting no change gives 0.70. A change of insulator was 0.69 eV off for electrons, against 0.64, and 0.87 for holes, against 0.92. Without silica, both were about twice as far off as predicting no change. Against internal photoemission, the conduction edges of insulators other than silica lay 0.5 eV too low on silicon, on average, and 0.5 eV too high on germanium. Barriers for holes were 0.7 eV too high on average, and Al₂O₃'s and HfO₂'s on silicon 0.9 to 2.3 eV too high. Nine of the alloy channels weren't compared, SiGe among them. The channel's gap, which the barrier for electrons subtracts, is unchecked, as are the density, the permittivity and the bonds.", "properties": {}}, "caveats": ["The potential feels no long-range field, and it sets where the ions near the interface end up, and so the interface's dipole. Melting eight pairs again in r²SCAN moved their mean barriers by up to 0.7 eV, and the standard errors leave that out.", "A stack has a gap if r²SCAN gives it over 0.3 eV at its one k-point. The others are averaged in, and the mean is unsound if they are the majority.", "By our own rule, a cell is partly crystallised if its cations' strongest Bragg peak is over half a perfect crystal's. Glassy ones have 0.15 to 0.4 of it, and some lie between.", "The hybrid's gaps of these glasses can miss those of real films by about 2 eV either way. Silica's is 9.9 eV against a measured 8.9 (Afanas'ev and Stesmans, 2000)."], "this_stack": {"electron_barrier_ev": 1.748, "hole_barrier_ev": 1.282, "r2scan_gap_at_one_k_point_ev": 1.523}, "mean_of_all_stacks": {"electron_barrier_ev": 1.56, "hole_barrier_ev": 1.468, "percent_with_a_gap": 100.0}, "partly_crystallised": false, "strongest_bragg_peak_of_the_cations": 0.168, "mean_atom_of_the_channel_faces": {"bonds_to_insulator_anions": 1.875, "bonds_to_insulator_cations": 0.312, "bonds_along_the_face": 0.0, "share_with_under_four_bonds": 0.188}, "largest_force_left_ev_angstrom": 0.082, "quench_ps": 13.8, "structure_from_learned_potential": {"lattice_angstrom": [[11.336, 0.0, 0.0], [0.0, 11.336, 0.0], [0.0, 0.0, 32.165]], "sites_fractional": [["Ga", 0.0241, 0.0199, 0.444], ["Ga", 0.2404, 0.2384, 0.4445], ["Ga", 0.9904, 0.4972, 0.4451], ["Ga", 0.2072, 0.704, 0.4527], ["Ga", 0.541, 0.0218, 0.4442], ["Ga", 0.7571, 0.3338, 0.4479], ["Ga", 0.5094, 0.538, 0.4339], ["Ga", 0.7496, 0.7489, 0.4203], ["As", 0.1257, 0.375, 0.4008], ["As", 0.3824, 0.1219, 0.4026], ["As", 0.1291, 0.8691, 0.4046], ["As", 0.3532, 0.6331, 0.3976], ["As", 0.6197, 0.3865, 0.394], ["As", 0.8662, 0.1357, 0.4059], ["As", 0.6191, 0.8899, 0.3903], ["As", 0.8922, 0.621, 0.3915], ["Ga", 0.9978, 0.248, 0.3559], ["Ga", 0.2544, 0.9962, 0.3557], ["Ga", 0.0078, 0.7568, 0.3519], ["Ga", 0.2464, 0.4964, 0.353], ["Ga", 0.5, 0.248, 0.3532], ["Ga", 0.7594, 0.0122, 0.3525], ["Ga", 0.4918, 0.7506, 0.3521], ["Ga", 0.7532, 0.503, 0.3507], ["As", 0.125, 0.125, 0.3084], ["As", 0.375, 0.375, 0.3084], ["As", 0.125, 0.625, 0.3084], ["As", 0.375, 0.875, 0.3084], ["As", 0.625, 0.125, 0.3084], ["As", 0.875, 0.375, 0.3084], ["As", 0.625, 0.625, 0.3084], ["As", 0.875, 0.875, 0.3084], ["Ga", 0.0, 0.0, 0.2643], ["Ga", 0.25, 0.25, 0.2643], ["Ga", 0.0, 0.5, 0.2643], ["Ga", 0.25, 0.75, 0.2643], ["Ga", 0.5, 0.0, 0.2643], ["Ga", 0.75, 0.25, 0.2643], ["Ga", 0.5, 0.5, 0.2643], ["Ga", 0.75, 0.75, 0.2643], ["As", 0.125, 0.375, 0.2203], ["As", 0.375, 0.125, 0.2203], ["As", 0.125, 0.875, 0.2203], ["As", 0.375, 0.625, 0.2203], ["As", 0.625, 0.375, 0.2203], ["As", 0.875, 0.125, 0.2203], ["As", 0.625, 0.875, 0.2203], ["As", 0.875, 0.625, 0.2203], ["Ga", 0.0, 0.25, 0.1762], ["Ga", 0.25, 0.0, 0.1762], ["Ga", 0.0, 0.75, 0.1762], ["Ga", 0.25, 0.5, 0.1762], ["Ga", 0.5, 0.25, 0.1762], ["Ga", 0.75, 0.0, 0.1762], ["Ga", 0.5, 0.75, 0.1762], ["Ga", 0.75, 0.5, 0.1762], ["As", 0.125, 0.125, 0.1322], ["As", 0.375, 0.375, 0.1322], ["As", 0.125, 0.625, 0.1322], ["As", 0.375, 0.875, 0.1322], ["As", 0.625, 0.125, 0.1322], ["As", 0.875, 0.375, 0.1322], ["As", 0.625, 0.625, 0.1322], ["As", 0.875, 0.875, 0.1322], ["Ga", 0.9976, 0.0089, 0.0864], ["Ga", 0.2457, 0.2514, 0.0871], ["Ga", 0.0011, 0.5033, 0.0867], ["Ga", 0.2498, 0.7521, 0.0855], ["Ga", 0.4967, 0.0044, 0.0862], ["Ga", 0.7491, 0.2491, 0.0913], ["Ga", 0.4882, 0.512, 0.0888], ["Ga", 0.7504, 0.7531, 0.0884], ["As", 0.1063, 0.3621, 0.0419], ["As", 0.384, 0.1426, 0.0389], ["As", 0.1255, 0.8873, 0.0386], ["As", 0.3703, 0.632, 0.0387], ["As", 0.6264, 0.3834, 0.0537], ["As", 0.8742, 0.1452, 0.0436], ["As", 0.6286, 0.8781, 0.0413], ["As", 0.8886, 0.6496, 0.0426], ["Ga", 0.9513, 0.2862, 0.9862], ["Ga", 0.247, 0.0251, 0.9984], ["Ga", 0.9764, 0.8055, 0.9908], ["Ga", 0.2355, 0.4798, 0.0012], ["Ga", 0.493, 0.3095, 0.0012], ["Ga", 0.7636, 0.0066, 0.0034], ["Ga", 0.5545, 0.7239, 0.9958], ["Ga", 0.7485, 0.5149, 0.0135], ["N", 0.9722, 0.2193, 0.9344], ["Sc", 0.9971, 0.2141, 0.691], ["Sc", 0.6107, 0.4298, 0.6086], ["O", 0.3664, 0.9646, 0.7099], ["Sc", 0.4899, 0.033, 0.7524], ["O", 0.7575, 0.9023, 0.5533], ["O", 0.7364, 0.3362, 0.5719], ["O", 0.717, 0.8476, 0.7815], ["N", 0.1401, 0.7507, 0.6734], ["O", 0.5036, 0.1686, 0.5542], ["O", 0.1341, 0.5149, 0.9592], ["Sc", 0.0317, 0.7056, 0.6249], ["Sc", 0.0759, 0.5908, 0.7046], ["O", 0.7254, 0.1001, 0.6196], ["O", 0.4323, 0.3755, 0.8123], ["O", 0.3789, 0.9629, 0.5289], ["O", 0.1873, 0.8398, 0.7644], ["O", 0.0777, 0.7751, 0.5636], ["Sc", 0.2863, 0.4154, 0.5923], ["N", 0.7115, 0.6021, 0.7279], ["Sc", 0.0035, 0.1376, 0.7829], ["O", 0.74, 0.0906, 0.8704], ["O", 0.0062, 0.7028, 0.7475], ["O", 0.9688, 0.5056, 0.5639], ["O", 0.0856, 0.4118, 0.6837], ["O", 0.8917, 0.5142, 0.7871], ["Sc", 0.3226, 0.5094, 0.7755], ["Sc", 0.7705, 0.2341, 0.831], ["N", 0.4446, 0.6534, 0.7693], ["O", 0.1641, 0.8259, 0.8484], ["Sc", 0.6316, 0.696, 0.8954], ["Sc", 0.0258, 0.135, 0.5248], ["N", 0.6656, 0.5875, 0.6281], ["N", 0.9659, 0.2664, 0.8294], ["Sc", 0.9415, 0.8979, 0.567], ["O", 0.5889, 0.3231, 0.955], ["O", 0.2191, 0.2666, 0.8699], ["Sc", 0.8654, 0.1885, 0.5962], ["Sc", 0.5391, 0.9476, 0.5513], ["Sc", 0.5222, 0.5895, 0.7141], ["O", 0.336, 0.4712, 0.6468], ["Sc", 0.288, 0.2362, 0.8089], ["Sc", 0.5283, 0.3035, 0.7602], ["Sc", 0.1374, 0.1351, 0.6102], ["Sc", 0.979, 0.5542, 0.9394], ["O", 0.7647, 0.8002, 0.4746], ["O", 0.0062, 0.7324, 0.9405], ["Sc", 0.5639, 0.7626, 0.8017], ["O", 0.5858, 0.1236, 0.799], ["O", 0.5463, 0.5277, 0.8978], ["Sc", 0.6383, 0.1924, 0.9152], ["Sc", 0.7748, 0.4347, 0.7455], ["N", 0.9218, 0.7424, 0.8335], ["Sc", 0.1098, 0.5962, 0.5426], ["O", 0.856, 0.0432, 0.7922], ["Sc", 0.5112, 0.8935, 0.664], ["Sc", 0.2372, 0.0932, 0.7203], ["Sc", 0.2443, 0.8569, 0.5516], ["O", 0.27, 0.7369, 0.5055], ["N", 0.6158, 0.0353, 0.4943], ["O", 0.496, 0.7295, 0.9407], ["Sc", 0.3151, 0.1434, 0.9009], ["Sc", 0.038, 0.4034, 0.7905], ["O", 0.3738, 0.4087, 0.9784], ["O", 0.7235, 0.0916, 0.9567], ["N", 0.4886, 0.5496, 0.4923], ["O", 0.3337, 0.2691, 0.4919], ["O", 0.3434, 0.0699, 0.8458], ["Sc", 0.6391, 0.678, 0.4975], ["O", 0.7393, 0.6081, 0.5397], ["Sc", 0.019, 0.8123, 0.8828], ["Sc", 0.5231, 0.0201, 0.8458], ["O", 0.8535, 0.432, 0.9727], ["Sc", 0.6695, 0.1946, 0.531], ["Sc", 0.4587, 0.1683, 0.6141], ["Sc", 0.7975, 0.926, 0.8372], ["Sc", 0.2597, 0.3839, 0.6961], ["Sc", 0.7839, 0.9613, 0.4972], ["O", 0.6704, 0.3081, 0.7193], ["O", 0.0892, 0.6023, 0.4754], ["O", 0.6382, 0.6381, 0.4364], ["Sc", 0.9891, 0.4467, 0.6297], ["O", 0.2408, 0.0488, 0.9445], ["O", 0.2067, 0.3464, 0.7685], ["N", 0.9357, 0.5881, 0.661], ["N", 0.6986, 0.3394, 0.8773], ["O", 0.8845, 0.9303, 0.9727], ["O", 0.8732, 0.7909, 0.6125], ["O", 0.8415, 0.1427, 0.5313], ["Sc", 0.2587, 0.9406, 0.8131], ["N", 0.6257, 0.575, 0.98], ["O", 0.4706, 0.9914, 0.6129], ["O", 0.1727, 0.0424, 0.5542], ["O", 0.6353, 0.3186, 0.491], ["N", 0.4348, 0.7321, 0.6826], ["O", 0.7846, 0.607, 0.9078], ["N", 0.8561, 0.8453, 0.7067], ["Sc", 0.3257, 0.1317, 0.5331], ["Sc", 0.0474, 0.8597, 0.7152], ["O", 0.262, 0.5086, 0.5404], ["Sc", 0.045, 0.3109, 0.8844], ["N", 0.4406, 0.9032, 0.7949], ["O", 0.839, 0.0968, 0.6945], ["O", 0.6785, 0.3716, 0.7944], ["Sc", 0.2961, 0.6597, 0.648], ["O", 0.1428, 0.5578, 0.6102], ["O", 0.4907, 0.1188, 0.9008], ["Sc", 0.7005, 0.1935, 0.6739], ["O", 0.0408, 0.2465, 0.5755], ["Sc", 0.5832, 0.4474, 0.8411], ["N", 0.8772, 0.4123, 0.4752], ["O", 0.1565, 0.5521, 0.803], ["O", 0.8861, 0.2946, 0.6477], ["Sc", 0.853, 0.5787, 0.8477], ["O", 0.3874, 0.1808, 0.752], ["O", 0.9583, 0.2859, 0.7463], ["O", 0.6254, 0.8559, 0.8602], ["O", 0.1236, 0.1401, 0.4705], ["O", 0.3214, 0.7367, 0.5888], ["O", 0.6131, 0.0198, 0.7057], ["O", 0.5624, 0.2802, 0.6417], ["O", 0.4369, 0.4278, 0.7288], ["O", 0.0596, 0.047, 0.723], ["O", 0.9714, 0.9717, 0.4996], ["N", 0.1898, 0.1973, 0.6712], ["Sc", 0.7762, 0.6739, 0.6701], ["O", 0.1808, 0.0959, 0.7893], ["Sc", 0.0958, 0.7137, 0.8019], ["Sc", 0.8149, 0.953, 0.6456], ["O", 0.9305, 0.9565, 0.8798], ["O", 0.6661, 0.8394, 0.6407], ["O", 0.2471, 0.5618, 0.719], ["Sc", 0.775, 0.9803, 0.7377], ["Sc", 0.3462, 0.7866, 0.7366], ["Sc", 0.4709, 0.3824, 0.5109], ["Sc", 0.8298, 0.7143, 0.7605], ["Sc", 0.4656, 0.5484, 0.9505], ["Sc", 0.826, 0.4569, 0.535], ["O", 0.5488, 0.7636, 0.5454], ["O", 0.4634, 0.4402, 0.5707], ["O", 0.6601, 0.6207, 0.8349], ["O", 0.9841, 0.4876, 0.8823], ["Sc", 0.6968, 0.7278, 0.5882], ["N", 0.9681, 0.0313, 0.6094], ["Sc", 0.8776, 0.0666, 0.9241], ["Sc", 0.7046, 0.4485, 0.9285], ["Sc", 0.3942, 0.634, 0.5392], ["O", 0.2999, 0.2271, 0.5884]]}, "structure_after_r2scan": {"lattice_angstrom": [[11.336, 0.0, 0.0], [0.0, 11.336, 0.0], [0.0, 0.0, 32.165]], "sites_fractional": [["Ga", 0.0228, 0.0107, 0.4435], ["Ga", 0.2404, 0.2263, 0.4453], ["Ga", 0.9892, 0.4899, 0.444], ["Ga", 0.2093, 0.6924, 0.4533], ["Ga", 0.5444, 0.0116, 0.4452], ["Ga", 0.7566, 0.3214, 0.4472], ["Ga", 0.5114, 0.5314, 0.4324], ["Ga", 0.7497, 0.7436, 0.4198], ["As", 0.128, 0.3682, 0.4013], ["As", 0.3836, 0.1152, 0.4026], ["As", 0.1307, 0.863, 0.4045], ["As", 0.3533, 0.6284, 0.3974], ["As", 0.6205, 0.3806, 0.3934], ["As", 0.867, 0.1318, 0.4058], ["As", 0.6218, 0.8863, 0.3896], ["As", 0.8926, 0.617, 0.391], ["Ga", 0.9978, 0.2461, 0.3563], ["Ga", 0.2532, 0.9935, 0.3559], ["Ga", 0.0075, 0.7555, 0.3521], ["Ga", 0.2442, 0.4933, 0.3532], ["Ga", 0.4981, 0.2452, 0.3534], ["Ga", 0.7592, 0.0122, 0.3526], ["Ga", 0.4908, 0.7488, 0.3527], ["Ga", 0.7515, 0.5012, 0.3508], ["As", 0.125, 0.125, 0.3084], ["As", 0.375, 0.375, 0.3084], ["As", 0.125, 0.625, 0.3084], ["As", 0.375, 0.875, 0.3084], ["As", 0.625, 0.125, 0.3084], ["As", 0.875, 0.375, 0.3084], ["As", 0.625, 0.625, 0.3084], ["As", 0.875, 0.875, 0.3084], ["Ga", 0.0, 0.0, 0.2643], ["Ga", 0.25, 0.25, 0.2643], ["Ga", 0.0, 0.5, 0.2643], ["Ga", 0.25, 0.75, 0.2643], ["Ga", 0.5, 0.0, 0.2643], ["Ga", 0.75, 0.25, 0.2643], ["Ga", 0.5, 0.5, 0.2643], ["Ga", 0.75, 0.75, 0.2643], ["As", 0.125, 0.375, 0.2203], ["As", 0.375, 0.125, 0.2203], ["As", 0.125, 0.875, 0.2203], ["As", 0.375, 0.625, 0.2203], ["As", 0.625, 0.375, 0.2203], ["As", 0.875, 0.125, 0.2203], ["As", 0.625, 0.875, 0.2203], ["As", 0.875, 0.625, 0.2203], ["Ga", 0.0, 0.25, 0.1762], ["Ga", 0.25, 0.0, 0.1762], ["Ga", 0.0, 0.75, 0.1762], ["Ga", 0.25, 0.5, 0.1762], ["Ga", 0.5, 0.25, 0.1762], ["Ga", 0.75, 0.0, 0.1762], ["Ga", 0.5, 0.75, 0.1762], ["Ga", 0.75, 0.5, 0.1762], ["As", 0.125, 0.125, 0.1322], ["As", 0.375, 0.375, 0.1322], ["As", 0.125, 0.625, 0.1322], ["As", 0.375, 0.875, 0.1322], ["As", 0.625, 0.125, 0.1322], ["As", 0.875, 0.375, 0.1322], ["As", 0.625, 0.625, 0.1322], ["As", 0.875, 0.875, 0.1322], ["Ga", 0.0004, 0.0047, 0.0865], ["Ga", 0.2468, 0.2494, 0.0872], ["Ga", 0.0038, 0.4985, 0.0866], ["Ga", 0.2513, 0.7496, 0.0853], ["Ga", 0.4997, 0.9995, 0.086], ["Ga", 0.7515, 0.2462, 0.0909], ["Ga", 0.4907, 0.5086, 0.0884], ["Ga", 0.751, 0.7507, 0.0878], ["As", 0.1046, 0.3533, 0.0422], ["As", 0.3841, 0.1363, 0.04], ["As", 0.1232, 0.8779, 0.0392], ["As", 0.3697, 0.6247, 0.0382], ["As", 0.626, 0.3767, 0.053], ["As", 0.8741, 0.1355, 0.0437], ["As", 0.6247, 0.8671, 0.0398], ["As", 0.8875, 0.6401, 0.0428], ["Ga", 0.9487, 0.2683, 0.9853], ["Ga", 0.247, 0.0149, 0.0007], ["Ga", 0.9752, 0.7881, 0.9908], ["Ga", 0.2359, 0.47, 0.0014], ["Ga", 0.4922, 0.298, 0.0012], ["Ga", 0.7655, 0.9923, 0.0039], ["Ga", 0.5493, 0.7093, 0.9943], ["Ga", 0.749, 0.5049, 0.0123], ["N", 0.9709, 0.1984, 0.934], ["Sc", 0.001, 0.1742, 0.6914], ["Sc", 0.6142, 0.4095, 0.6062], ["O", 0.3655, 0.9326, 0.7106], ["Sc", 0.4905, 0.9984, 0.7528], ["O", 0.7634, 0.8835, 0.5542], ["O", 0.7407, 0.3182, 0.5703], ["O", 0.7215, 0.8152, 0.7823], ["N", 0.1409, 0.7187, 0.6728], ["O", 0.5113, 0.1444, 0.5562], ["O", 0.1354, 0.496, 0.9584], ["Sc", 0.0349, 0.6745, 0.6237], ["Sc", 0.0779, 0.5589, 0.7043], ["O", 0.7291, 0.0778, 0.6188], ["O", 0.4331, 0.3428, 0.8126], ["O", 0.3862, 0.9421, 0.5304], ["O", 0.1893, 0.8082, 0.7645], ["O", 0.0842, 0.7523, 0.5636], ["Sc", 0.2914, 0.3947, 0.5913], ["N", 0.7136, 0.5713, 0.7277], ["Sc", 0.0051, 0.105, 0.7835], ["O", 0.7421, 0.0681, 0.8717], ["O", 0.0092, 0.6706, 0.7474], ["O", 0.9745, 0.4872, 0.5627], ["O", 0.0913, 0.3823, 0.6814], ["O", 0.8947, 0.4817, 0.7869], ["Sc", 0.3241, 0.4754, 0.7757], ["Sc", 0.7745, 0.2085, 0.8319], ["N", 0.4483, 0.6189, 0.7708], ["O", 0.1639, 0.7954, 0.8486], ["Sc", 0.6351, 0.6709, 0.8957], ["Sc", 0.0339, 0.1139, 0.5253], ["N", 0.6745, 0.5641, 0.6258], ["N", 0.9681, 0.2383, 0.8294], ["Sc", 0.947, 0.8724, 0.5677], ["O", 0.5865, 0.3057, 0.9546], ["O", 0.2212, 0.2381, 0.8691], ["Sc", 0.8711, 0.1605, 0.5944], ["Sc", 0.5462, 0.9298, 0.554], ["Sc", 0.5227, 0.5568, 0.7152], ["O", 0.343, 0.4417, 0.6465], ["Sc", 0.2909, 0.2051, 0.8088], ["Sc", 0.531, 0.2695, 0.761], ["Sc", 0.1446, 0.1118, 0.6107], ["Sc", 0.9786, 0.533, 0.9393], ["O", 0.7674, 0.7894, 0.4742], ["O", 0.005, 0.7122, 0.9411], ["Sc", 0.5684, 0.7312, 0.8021], ["O", 0.5852, 0.0905, 0.7991], ["O", 0.5479, 0.5048, 0.8971], ["Sc", 0.6381, 0.1717, 0.9154], ["Sc", 0.7741, 0.4066, 0.7469], ["N", 0.9237, 0.7123, 0.8329], ["Sc", 0.117, 0.5752, 0.5415], ["O", 0.8541, 0.0165, 0.7926], ["Sc", 0.5145, 0.8633, 0.6654], ["Sc", 0.2395, 0.0601, 0.7219], ["Sc", 0.2512, 0.8353, 0.553], ["O", 0.2746, 0.7193, 0.5058], ["N", 0.6214, 0.0206, 0.4946], ["O", 0.4924, 0.7094, 0.9388], ["Sc", 0.3171, 0.1173, 0.9007], ["Sc", 0.0408, 0.3707, 0.7892], ["O", 0.3737, 0.3975, 0.9792], ["O", 0.7247, 0.0752, 0.9571], ["N", 0.4928, 0.5367, 0.4907], ["O", 0.3358, 0.2487, 0.4926], ["O", 0.3439, 0.0375, 0.8465], ["Sc", 0.6424, 0.6666, 0.4967], ["O", 0.7444, 0.5929, 0.5372], ["Sc", 0.0183, 0.785, 0.8826], ["Sc", 0.5234, 0.9908, 0.8464], ["O", 0.8542, 0.4147, 0.9732], ["Sc", 0.6725, 0.1794, 0.5305], ["Sc", 0.4684, 0.1459, 0.6161], ["Sc", 0.7978, 0.8992, 0.8372], ["Sc", 0.2633, 0.3529, 0.696], ["Sc", 0.7893, 0.9473, 0.4987], ["O", 0.6745, 0.277, 0.7205], ["O", 0.091, 0.591, 0.4744], ["O", 0.6355, 0.6355, 0.4342], ["Sc", 0.9957, 0.4153, 0.6285], ["O", 0.2432, 0.0324, 0.9466], ["O", 0.2105, 0.3139, 0.7675], ["N", 0.9396, 0.5568, 0.6595], ["N", 0.7028, 0.3182, 0.8775], ["O", 0.885, 0.9143, 0.9734], ["O", 0.8789, 0.7658, 0.6123], ["O", 0.8469, 0.125, 0.5303], ["Sc", 0.2591, 0.9088, 0.8139], ["N", 0.6284, 0.5651, 0.9779], ["O", 0.4763, 0.9692, 0.6147], ["O", 0.1795, 0.024, 0.5537], ["O", 0.6344, 0.3007, 0.4893], ["N", 0.4383, 0.7, 0.6844], ["O", 0.7887, 0.5829, 0.9075], ["N", 0.8591, 0.814, 0.7069], ["Sc", 0.3356, 0.1117, 0.5348], ["Sc", 0.0493, 0.8265, 0.7153], ["O", 0.2688, 0.4869, 0.538], ["Sc", 0.0481, 0.287, 0.8842], ["N", 0.4398, 0.8687, 0.795], ["O", 0.8356, 0.0654, 0.6936], ["O", 0.6781, 0.3415, 0.7953], ["Sc", 0.299, 0.6292, 0.6492], ["O", 0.1506, 0.5283, 0.6086], ["O", 0.4922, 0.0972, 0.8995], ["Sc", 0.7247, 0.1909, 0.6699], ["O", 0.0454, 0.226, 0.5773], ["Sc", 0.583, 0.4221, 0.8407], ["N", 0.8749, 0.4055, 0.4733], ["O", 0.1583, 0.5193, 0.8023], ["O", 0.8842, 0.2646, 0.6483], ["Sc", 0.8544, 0.5482, 0.8476], ["O", 0.3892, 0.1486, 0.7519], ["O", 0.9663, 0.2509, 0.7458], ["O", 0.628, 0.8299, 0.8602], ["O", 0.1199, 0.1312, 0.4693], ["O", 0.3256, 0.7115, 0.5894], ["O", 0.6114, 0.9628, 0.709], ["O", 0.574, 0.2625, 0.6406], ["O", 0.4386, 0.3937, 0.7293], ["O", 0.058, 0.015, 0.7235], ["O", 0.9772, 0.9549, 0.4985], ["N", 0.191, 0.1638, 0.6724], ["Sc", 0.7797, 0.645, 0.6697], ["O", 0.1827, 0.064, 0.7893], ["Sc", 0.0976, 0.6817, 0.8021], ["Sc", 0.8144, 0.9288, 0.6459], ["O", 0.9294, 0.9291, 0.8799], ["O", 0.6699, 0.8135, 0.6396], ["O", 0.2498, 0.529, 0.7185], ["Sc", 0.7738, 0.9479, 0.7379], ["Sc", 0.3509, 0.7571, 0.7389], ["Sc", 0.4709, 0.3698, 0.5088], ["Sc", 0.8327, 0.6846, 0.7605], ["Sc", 0.466, 0.5305, 0.949], ["Sc", 0.8296, 0.4422, 0.5345], ["O", 0.5538, 0.7458, 0.5457], ["O", 0.468, 0.425, 0.5685], ["O", 0.6645, 0.5929, 0.835], ["O", 0.9856, 0.461, 0.8828], ["Sc", 0.7035, 0.7062, 0.5874], ["N", 0.9731, 0.0085, 0.6088], ["Sc", 0.8761, 0.0449, 0.9231], ["Sc", 0.706, 0.4268, 0.9286], ["Sc", 0.4003, 0.615, 0.5398], ["O", 0.3078, 0.2055, 0.59]]}, "definitions": "The barrier for holes is the channel's valence edge less the insulator's, and that for electrons is the insulator's conduction edge less the channel's. By our own rule, the glass's valence edge passes over one filled level for every 20 anions, which in oxides usually puts it 0.2 to 0.7 eV under the highest, and with nitrogen can put it further. Its conduction edge passes over up to as many empty levels that are spread over fewer than ten atoms.", "run_times": ["r²SCAN and HSE06 on the channel's crystal in our DFT code (8 atoms): 46 s on 16 vCPUs (Intel Xeon).", "melt, quench and vibrations of the glass with PET-MAD, 6 runs (111 atoms): 2,150 to 3,052 s each on 4 vCPUs (AMD EPYC).", "r²SCAN relaxation of the glass in our DFT code, 6 runs (111 atoms): 110 to 564 s each on 16 vCPUs (AMD EPYC).", "levels of the glass in our DFT code, once with HSE06 and twice with dielectric-dependent PBE0, 6 runs (111 atoms): 247 to 531 s each on 16 vCPUs (AMD EPYC).", "melt and quench of the insulator on the channel with PET-MAD, 10 runs (236 atoms): 673 to 1,455 s each on 16 vCPUs (AMD EPYC, Intel Xeon).", "r²SCAN relaxation of the stack in our DFT code, 10 runs (236 atoms): 193 to 364 s each on 16 vCPUs (AMD EPYC)."]}